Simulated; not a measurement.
{"formula": "Ca2Ge3O8", "space_group": "C2/m", "property": "point defect", "of": {"defect": "Sb on Ge's site", "site": ["Ge", "4h", 0, 0.2642, 0.5]}, "method": {"name": "r²SCAN supercell at one k-point, searched from several starting structures in PBEsol, corrected for its size, and set against HSE06's band edges", "program": "VASP 6.6.1, with our DFT code for the band edges and the permittivity, and pydefect 0.10.1 for the correction"}, "notes": ["Charges from +1 to −1 were calculated, in a supercell of 78 atoms whose images lie 9.8 Å apart. There, at one mean-value k-point, away from Γ, VASP relaxed twelve defect structures with PBEsol, and then, with r²SCAN, the best at each charge that the defect held. A relaxation stops, often at its first step in the second functional, once it is predicted to gain under 4 meV more in the first or 8 meV in the second, and that gain is counted. One that runs out of steps may have up to 50 meV left. The size correction (after Kumagai and Oba) uses a static permittivity of 8.2 to 12.4 by axis. Of two sites it is on the one that is lowest at a charge of +1, by 0.13 eV in PBEsol. Its other charges were started only there, and on another site its levels may differ.", "The remaining notes are on the crystal's structure and ground state.", "The gap in r²SCAN is typically 20 to 30% too narrow, by our tests."], "caution": "Some of these results are doubtful; see the notes after them.", "values": {"host_band_gap_eV": 5.06, "stable_charges": null, "transition_levels": [{"charges": "+1/0", "above_valence_band_eV": null, "below_conduction_band_eV": null}, {"charges": "0/-1", "above_valence_band_eV": null, "below_conduction_band_eV": null}], "formation_energy_with_fermi_level_at_valence_band_top_eV": {"+1": -2.61, "0": null, "-1": 5.59}, "formation_energy_with_fermi_level_in_mid_gap_eV": -0.08, "growth_for_these_energies": {"favours_the_defect": "most", "chemical_potentials_from_elements_at_0_K_eV": {"Sb": 0.0, "Ge": -0.88}, "in_equilibrium_with": ["the phases into which the crystal would decompose, in its place", "elemental Sb", "solid CaGe₂O₅ from the Materials Project", "solid CaGeO₃ from the Materials Project", "solid Ca₂Sb₂O₇ from the Materials Project"]}, "unpaired_electrons": {"+1": 0, "0": 1, "-1": 0}}, "structure": {"cell": {"a": 11.143, "b": 5.88, "c": 4.92, "beta": 110.17}, "sites": [["Ca", "4i", 0.2771, 0, 0.8354], ["Ge", "2a", 0, 0, 0], ["Ge", "4h", 0, 0.2642, 0.5], ["O", "4i", 0.0972, 0, 0.4031], ["O", "4i", 0.3948, 0, 0.5387], ["O", "8j", 0.0983, 0.2205, 0.8899]], "relaxed_in": "r²SCAN", "starting_structure": "a calculated one from the Open Quantum Materials Database"}, "ground_state": {"method": "r²SCAN", "program": "our DFT code", "energy_above_hull_meV_per_atom": 18, "magnetic_order": "none"}, "notes_on_the_results": {"notes": ["Aligned by the mean electrostatic potential, HSE06's valence-band top lies 0.85 eV below r²SCAN's, and its conduction-band bottom 0.35 eV above r²SCAN's, whose gap is 3.87 eV with the supercell's settings. Unless it is said below, a deep level stays put while those edges move, so its depth changes by that edge's shift.", "The charges' crossing (+1/−1) lies 4.10 eV above the valence-band top.", "At a charge of +1, it has 6 O at 1.95 to 2.06 Å, where Ge had 6 O at 1.87 to 2.04 Å. At a charge of −1, it has 5 O at 2.04 to 2.38 Å, where Ge had 6 O at 1.87 to 2.04 Å (of which 1 O is now 2.53 Å away), and lies 0.4 Å off the site. At a charge of 0 the defect has the localised electron. 32% of its orbital is on one Sb, with 59% in all on six O nearby. The Sb's 6 bonds to O, of 1.95 to 2.06 Å, lengthen by between 0.08 and 0.20 Å.", "These energies put the crystal 18 meV per atom above its competing phases of other formulas, which is within the functional's error, so it is taken as level with them, which narrows the chemical potentials' range or fixes them.", "The following capture's numbers are only for information, and aren't settled, since the energy of one of its two charges isn't. At a charge of 0 the defect can capture a hole from the valence-band top, which frees 3.88 eV. The atoms then move, by 2.0 amu^½ Å in mass-weighted distance, and give 1.63 eV to phonons, so the emission peaks at 2.25 eV. Of that relaxation, 0.42 eV is the correction for the cell's size, mostly for the ions' polarisation beyond it. The motion and its forces are only those within the cell. By the forces that set off that motion, the phonons' mean energy is 65 meV, and so the Huang–Rhys factor is 25. That makes the band 0.76 eV wide at half its height in the cold, and 0.83 eV at 300 K. The two states' parabolas cross 0.78 eV up, which is the classical barrier to capture without light. Any error in HSE06's gap passes into these energies.", "At a charge of 0 the electron is loosely trapped. In our tests such ones came out up to 1.1 eV deeper than in HSE06, so that charge's energy and levels aren't settled.", "These numbers aren't settled, and are only for information. The charges that came out stable are +1, 0 and −1. With the Fermi level at the valence-band top, the formation energy came out at 1.26 eV at a charge of 0. A localised carrier's energy is from an orbital of the distorted cell without it, and moves with its band edge from r²SCAN to HSE06. Counted from the valence-band top, the runs put the level (+1/0) at 3.88 eV and the level (0/−1) at 4.33 eV.", "O₂ is taken as no richer than at 1000 K and 1 bar, and all else is at 0 K. With the Fermi level less than 2.61 eV above the valence-band top its energy is below zero, so it would form until it had pushed the Fermi level back.", "Only the nearest neighbours are listed, so longer bonds may be left out. HSE06 often makes so wide a gap too narrow, by a few tenths of an eV or, in the widest, by over 2 eV, so levels may lie further from one edge or both than is given, and one just inside the true gap may be missed. The edges' error also passes into the formation energies of charged states, and of those with a shallow or localised carrier."], "on_the_method": {"known_error": "Twenty donors' levels were 0.15 eV from measured ones on average, but the seven deeper than 0.1 eV were 0.4 off and the worst 1.4; formation energies were 0.5 eV off for Schottky and Frenkel pairs, nearly all in halides, and a like calculation of neutral oxygen vacancies was 0.8 eV off."}}, "run_times": {"this_property": ["Our DFT code, r²SCAN single point (13 atoms, 60 k-points): 5 s on 4 vCPUs (Intel Xeon).", "Our DFT code, HSE06 single point with band energies (13 atoms, 32 k-points, bands at 4 k-points): 42 s on 16 vCPUs (AMD EPYC).", "Our DFT code, r²SCAN single point with band energies (13 atoms, 135 k-points, bands at 4 k-points): 11 s on 4 vCPUs (AMD EPYC).", "Our DFT code, r²SCAN DFPT Γ-point phonons, permittivity and Born charges with their ground state (13 atoms, 60 k-points, further k-points of its own for the field's response): 46 s on 4 vCPUs (Intel Xeon 6975P-C).", "pydefect, finite-size charge corrections, 17 runs: 2 to 4 s each on 4 vCPUs (AMD EPYC), summing to 51 s.", "Its runs, timed or not, include those on the perfect crystal, and any on an element, but not those behind its hull of competing phases."]}}